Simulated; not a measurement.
{"material": "amorphous Ti₀.₈Ta₀.₂O₂.₁ on 4H-SiC", "family": "amorphous insulators on GaN and silicon carbide", "design": {"channel": "4H-SiC", "host": "Ti", "guest": "Ta", "share": 0.2, "nitrogen": 0}, "what": "one periodic stack of amorphous Ti₀.₈Ta₀.₂O₂.₁ and 4H-SiC(0001), with two interfaces", "formula": "Ta6Ti24C120H24O75Si120", "method": "Quenched from the melt with the learned potential PET-MAD, and partly relaxed in r²SCAN with the channel's inner planes held. The barriers use this stack's line-up, HSE06 edges for the channel, and dielectric-dependent PBE0 edges for the vibrating glass. The channel is two mirrored halves, whose backs are capped with hydrogen and face each other across a gap.", "check_against_measurements": {"summary": "Barriers for holes were compared with 18 photoemission values from three groups, mostly of simple oxides on GaN. A change of insulator within one group's values was 0.63 eV off, against 1.03 eV for predicting no change, but among the metal oxides alone it was hardly better than predicting no change. Barriers for electrons failed the same check (1.6 eV off, no better than no change), and oxynitrides, the interface's own dipole and the other properties are unchecked.", "properties": {"barrier for holes": {"bar": "missed, with an error in a change of 0.63 eV, where 0.5 was allowed and predicting no change gives 1.03", "least_change_taken_as_resolved": "0.65 eV"}}, "failed": {"barrier for electrons": "an error in a change of 1.63 eV, against a bar of 0.50 and 1.60 for predicting no change"}}, "known_limit": "Against 12 measured cases on GaN and SiC, ten of this method's conduction edges were within about 0.8 eV, as often high as low. MgO's was about 3 eV too low, and that of an oxide of Al and Ti 1.5 eV too high. So a change in the barrier for electrons between insulators was no better than predicting none.", "caveats": ["By our own rule, a cell is partly crystallised if its cations' strongest Bragg peak is over half a perfect crystal's. Glassy ones have 0.15 to 0.4 of it, and some lie between.", "The hybrid's gaps of these glasses can miss those of real films by about 2 eV either way. Silica's is 9.9 eV against a measured 8.9 (Afanas'ev and Stesmans, 2000), and MgO's barriers on GaN are 2.3 eV for holes and 0.1 for electrons, against a measured 1.2 and 2.8 (Supardan and colleagues, 2019)."], "quench_ps": 13.8, "partly_crystallised": false, "strongest_bragg_peak_of_the_cations": 0.299, "barriers_ev": {"electrons": -0.103, "holes": 1.831}, "r2scan_gap_at_one_k_point_ev": 1.979, "largest_force_left_ev_angstrom": 0.838, "structure_from_learned_potential": {"lattice_angstrom": [[9.228, 5.328, 0.0], [-9.228, 5.328, 0.0], [0.0, 0.0, 44.784]], "sites_fractional": [["Si", 0.0028, 0.5035, 0.6121], ["Si", 0.1672, 0.8381, 0.6119], ["Si", 0.0028, 0.0034, 0.6122], ["Si", 0.1654, 0.336, 0.6107], ["Si", 0.3381, 0.6732, 0.6123], ["Si", 0.3334, 0.1721, 0.6113], ["Si", 0.5018, 0.5043, 0.612], ["Si", 0.6669, 0.8382, 0.613], ["Si", 0.5018, 0.0017, 0.6109], ["Si", 0.6604, 0.3321, 0.6102], ["Si", 0.8367, 0.6718, 0.6124], ["Si", 0.8318, 0.1779, 0.6146], ["C", 0.1691, 0.6713, 0.5986], ["C", 0.3348, 0.0045, 0.5985], ["C", 0.1665, 0.1693, 0.5974], ["C", 0.3342, 0.5037, 0.5985], ["C", 0.5021, 0.8364, 0.5968], ["C", 0.4982, 0.3373, 0.5967], ["C", 0.669, 0.6714, 0.5989], ["C", 0.8352, 0.0077, 0.6005], ["C", 0.6665, 0.1689, 0.5974], ["C", 0.8327, 0.5017, 0.5991], ["C", 0.0007, 0.8369, 0.5973], ["C", 0.9991, 0.3362, 0.5976], ["Si", 0.1672, 0.6675, 0.5561], ["Si", 0.3335, 0.0007, 0.5559], ["Si", 0.1664, 0.1668, 0.5555], ["Si", 0.3335, 0.5008, 0.5559], ["Si", 0.5004, 0.8336, 0.5555], ["Si", 0.4994, 0.3339, 0.5552], ["Si", 0.6672, 0.6677, 0.5562], ["Si", 0.8336, 0.0018, 0.5569], ["Si", 0.6671, 0.1667, 0.5556], ["Si", 0.8334, 0.5005, 0.5561], ["Si", 0.9999, 0.8339, 0.5556], ["Si", 0.9992, 0.3332, 0.5558], ["C", 0.1667, 0.5, 0.5418], ["C", 0.3333, 0.8333, 0.5418], ["C", 0.1667, 1.0, 0.5418], ["C", 0.3333, 0.3333, 0.5418], ["C", 0.5, 0.6667, 0.5418], ["C", 0.5, 0.1667, 0.5418], ["C", 0.6667, 0.5, 0.5418], ["C", 0.8333, 0.8333, 0.5418], ["C", 0.6667, 1.0, 0.5418], ["C", 0.8333, 0.3333, 0.5418], ["C", 0.0, 0.6667, 0.5418], ["C", 0.0, 0.1667, 0.5418], ["Si", 0.1667, 0.5, 0.4995], ["Si", 0.3333, 0.8333, 0.4995], ["Si", 0.1667, 1.0, 0.4995], ["Si", 0.3333, 0.3333, 0.4995], ["Si", 0.5, 0.6667, 0.4995], ["Si", 0.5, 0.1667, 0.4995], ["Si", 0.6667, 0.5, 0.4995], ["Si", 0.8333, 0.8333, 0.4995], ["Si", 0.6667, 1.0, 0.4995], ["Si", 0.8333, 0.3333, 0.4995], ["Si", 0.0, 0.6667, 0.4995], ["Si", 0.0, 0.1667, 0.4995], ["C", 0.1667, 0.6667, 0.4854], ["C", 0.3333, 0.0, 0.4854], ["C", 0.1667, 0.1667, 0.4854], ["C", 0.3333, 0.5, 0.4854], ["C", 0.5, 0.8333, 0.4854], ["C", 0.5, 0.3333, 0.4854], ["C", 0.6667, 0.6667, 0.4854], ["C", 0.8333, 0.0, 0.4854], ["C", 0.6667, 0.1667, 0.4854], ["C", 0.8333, 0.5, 0.4854], ["C", 0.0, 0.8333, 0.4854], ["C", 0.0, 0.3333, 0.4854], ["Si", 0.1667, 0.6667, 0.4432], ["Si", 0.3333, 0.0, 0.4432], ["Si", 0.1667, 0.1667, 0.4432], ["Si", 0.3333, 0.5, 0.4432], ["Si", 0.5, 0.8333, 0.4432], ["Si", 0.5, 0.3333, 0.4432], ["Si", 0.6667, 0.6667, 0.4432], ["Si", 0.8333, 0.0, 0.4432], ["Si", 0.6667, 0.1667, 0.4432], ["Si", 0.8333, 0.5, 0.4432], ["Si", 0.0, 0.8333, 0.4432], ["Si", 0.0, 0.3333, 0.4432], ["C", 1.0, 0.5, 0.4293], ["C", 0.1667, 0.8333, 0.4293], ["C", 0.0, 0.0, 0.4293], ["C", 0.1667, 0.3333, 0.4293], ["C", 0.3333, 0.6667, 0.4293], ["C", 0.3333, 0.1667, 0.4293], ["C", 0.5, 0.5, 0.4293], ["C", 0.6667, 0.8333, 0.4293], ["C", 0.5, 1.0, 0.4293], ["C", 0.6667, 0.3333, 0.4293], ["C", 0.8333, 0.6667, 0.4293], ["C", 0.8333, 0.1667, 0.4293], ["Si", 1.0, 0.5, 0.387], ["Si", 0.1667, 0.8333, 0.387], ["Si", 0.0, 0.0, 0.387], ["Si", 0.1667, 0.3333, 0.387], ["Si", 0.3333, 0.6667, 0.387], ["Si", 0.3333, 0.1667, 0.387], ["Si", 0.5, 0.5, 0.387], ["Si", 0.6667, 0.8333, 0.387], ["Si", 0.5, 1.0, 0.387], ["Si", 0.6667, 0.3333, 0.387], ["Si", 0.8333, 0.6667, 0.387], ["Si", 0.8333, 0.1667, 0.387], ["C", 0.1667, 0.6667, 0.373], ["C", 0.3333, 0.0, 0.373], ["C", 0.1667, 0.1667, 0.373], ["C", 0.3333, 0.5, 0.373], ["C", 0.5, 0.8333, 0.373], ["C", 0.5, 0.3333, 0.373], ["C", 0.6667, 0.6667, 0.373], ["C", 0.8333, 0.0, 0.373], ["C", 0.6667, 0.1667, 0.373], ["C", 0.8333, 0.5, 0.373], ["C", 0.0, 0.8333, 0.373], ["C", 0.0, 0.3333, 0.373], ["H", 0.1667, 0.6667, 0.3491], ["H", 0.3333, 0.0, 0.3491], ["H", 0.1667, 0.1667, 0.3491], ["H", 0.3333, 0.5, 0.3491], ["H", 0.5, 0.8333, 0.3491], ["H", 0.5, 0.3333, 0.3491], ["H", 0.6667, 0.6667, 0.3491], ["H", 0.8333, 0.0, 0.3491], ["H", 0.6667, 0.1667, 0.3491], ["H", 0.8333, 0.5, 0.3491], ["H", 0.0, 0.8333, 0.3491], ["H", 0.0, 0.3333, 0.3491], ["Si", 0.9992, 0.4974, 0.0027], ["Si", 0.1667, 0.834, 0.0014], ["Si", 0.9983, 0.9955, 0.0003], ["Si", 0.1672, 0.3348, 0.9998], ["Si", 0.3334, 0.6652, 0.0002], ["Si", 0.3352, 0.1679, 0.9999], ["Si", 0.4974, 0.5023, 0.9983], ["Si", 0.6698, 0.8369, 0.9993], ["Si", 0.4954, 0.9967, 0.0003], ["Si", 0.669, 0.3366, 0.999], ["Si", 0.835, 0.6654, 0.0009], ["Si", 0.8352, 0.1649, 0.0001], ["C", 0.167, 0.667, 0.0142], ["C", 0.3324, 0.0009, 0.015], ["C", 0.1667, 0.1661, 0.0129], ["C", 0.333, 0.4993, 0.0145], ["C", 0.5007, 0.8331, 0.0138], ["C", 0.5011, 0.336, 0.0127], ["C", 0.6668, 0.6669, 0.0127], ["C", 0.8348, 0.0002, 0.0147], ["C", 0.6661, 0.1662, 0.0125], ["C", 0.833, 0.4992, 0.0153], ["C", 0.0001, 0.8316, 0.0151], ["C", 0.0001, 0.3313, 0.0149], ["Si", 0.167, 0.6669, 0.0564], ["Si", 0.3331, 0.0004, 0.0566], ["Si", 0.1667, 0.1666, 0.0558], ["Si", 0.3335, 0.4998, 0.0562], ["Si", 0.5003, 0.8333, 0.056], ["Si", 0.5002, 0.3341, 0.0556], ["Si", 0.6663, 0.6666, 0.0556], ["Si", 0.8335, 0.0, 0.0564], ["Si", 0.6666, 0.1667, 0.0556], ["Si", 0.8329, 0.4997, 0.0567], ["Si", 0.9999, 0.8331, 0.0567], ["Si", 0.0001, 0.3326, 0.0566], ["C", 0.1667, 0.5, 0.0702], ["C", 0.3333, 0.8333, 0.0702], ["C", 0.1667, 1.0, 0.0702], ["C", 0.3333, 0.3333, 0.0702], ["C", 0.5, 0.6667, 0.0702], ["C", 0.5, 0.1667, 0.0702], ["C", 0.6667, 0.5, 0.0702], ["C", 0.8333, 0.8333, 0.0702], ["C", 0.6667, 1.0, 0.0702], ["C", 0.8333, 0.3333, 0.0702], ["C", 0.0, 0.6667, 0.0702], ["C", 0.0, 0.1667, 0.0702], ["Si", 0.1667, 0.5, 0.1124], ["Si", 0.3333, 0.8333, 0.1124], ["Si", 0.1667, 1.0, 0.1124], ["Si", 0.3333, 0.3333, 0.1124], ["Si", 0.5, 0.6667, 0.1124], ["Si", 0.5, 0.1667, 0.1124], ["Si", 0.6667, 0.5, 0.1124], ["Si", 0.8333, 0.8333, 0.1124], ["Si", 0.6667, 1.0, 0.1124], ["Si", 0.8333, 0.3333, 0.1124], ["Si", 0.0, 0.6667, 0.1124], ["Si", 0.0, 0.1667, 0.1124], ["C", 0.1667, 0.6667, 0.1265], ["C", 0.3333, 0.0, 0.1265], ["C", 0.1667, 0.1667, 0.1265], ["C", 0.3333, 0.5, 0.1265], ["C", 0.5, 0.8333, 0.1265], ["C", 0.5, 0.3333, 0.1265], ["C", 0.6667, 0.6667, 0.1265], ["C", 0.8333, 0.0, 0.1265], ["C", 0.6667, 0.1667, 0.1265], ["C", 0.8333, 0.5, 0.1265], ["C", 0.0, 0.8333, 0.1265], ["C", 0.0, 0.3333, 0.1265], ["Si", 0.1667, 0.6667, 0.1687], ["Si", 0.3333, 0.0, 0.1687], ["Si", 0.1667, 0.1667, 0.1687], ["Si", 0.3333, 0.5, 0.1687], ["Si", 0.5, 0.8333, 0.1687], ["Si", 0.5, 0.3333, 0.1687], ["Si", 0.6667, 0.6667, 0.1687], ["Si", 0.8333, 0.0, 0.1687], ["Si", 0.6667, 0.1667, 0.1687], ["Si", 0.8333, 0.5, 0.1687], ["Si", 0.0, 0.8333, 0.1687], ["Si", 0.0, 0.3333, 0.1687], ["C", 1.0, 0.5, 0.1826], ["C", 0.1667, 0.8333, 0.1826], ["C", 0.0, 0.0, 0.1826], ["C", 0.1667, 0.3333, 0.1826], ["C", 0.3333, 0.6667, 0.1826], ["C", 0.3333, 0.1667, 0.1826], ["C", 0.5, 0.5, 0.1826], ["C", 0.6667, 0.8333, 0.1826], ["C", 0.5, 1.0, 0.1826], ["C", 0.6667, 0.3333, 0.1826], ["C", 0.8333, 0.6667, 0.1826], ["C", 0.8333, 0.1667, 0.1826], ["Si", 1.0, 0.5, 0.2249], ["Si", 0.1667, 0.8333, 0.2249], ["Si", 0.0, 0.0, 0.2249], ["Si", 0.1667, 0.3333, 0.2249], ["Si", 0.3333, 0.6667, 0.2249], ["Si", 0.3333, 0.1667, 0.2249], ["Si", 0.5, 0.5, 0.2249], ["Si", 0.6667, 0.8333, 0.2249], ["Si", 0.5, 1.0, 0.2249], ["Si", 0.6667, 0.3333, 0.2249], ["Si", 0.8333, 0.6667, 0.2249], ["Si", 0.8333, 0.1667, 0.2249], ["C", 0.1667, 0.6667, 0.239], ["C", 0.3333, 0.0, 0.239], ["C", 0.1667, 0.1667, 0.239], ["C", 0.3333, 0.5, 0.239], ["C", 0.5, 0.8333, 0.239], ["C", 0.5, 0.3333, 0.239], ["C", 0.6667, 0.6667, 0.239], ["C", 0.8333, 0.0, 0.239], ["C", 0.6667, 0.1667, 0.239], ["C", 0.8333, 0.5, 0.239], ["C", 0.0, 0.8333, 0.239], ["C", 0.0, 0.3333, 0.239], ["H", 0.1667, 0.6667, 0.2629], ["H", 0.3333, 0.0, 0.2629], ["H", 0.1667, 0.1667, 0.2629], ["H", 0.3333, 0.5, 0.2629], ["H", 0.5, 0.8333, 0.2629], ["H", 0.5, 0.3333, 0.2629], ["H", 0.6667, 0.6667, 0.2629], ["H", 0.8333, 0.0, 0.2629], ["H", 0.6667, 0.1667, 0.2629], ["H", 0.8333, 0.5, 0.2629], ["H", 0.0, 0.8333, 0.2629], ["H", 0.0, 0.3333, 0.2629], ["O", 0.622, 0.3711, 0.6973], ["O", 0.888, 0.2323, 0.8415], ["Ti", 0.8726, 0.399, 0.7442], ["Ti", 0.1851, 0.0607, 0.7407], ["O", 0.5835, 0.1091, 0.7028], ["Ti", 0.8682, 0.058, 0.8323], ["O", 0.1654, 0.3433, 0.9634], ["O", 0.0007, 0.0997, 0.8034], ["O", 0.368, 0.5596, 0.777], ["O", 0.855, 0.8357, 0.699], ["O", 0.683, 0.2921, 0.7564], ["O", 0.8681, 0.7156, 0.8097], ["O", 0.0473, 0.7154, 0.7027], ["O", 0.6248, 0.3084, 0.6461], ["Ti", 0.794, 0.9187, 0.7241], ["O", 0.9885, 0.4804, 0.9662], ["O", 0.6545, 0.8411, 0.6494], ["O", 0.0755, 0.8867, 0.7602], ["O", 0.8748, 0.3642, 0.7028], ["O", 0.9618, 0.5545, 0.8601], ["Ti", 0.1816, 0.666, 0.7163], ["Ta", 0.3636, 0.5454, 0.9329], ["O", 0.9751, 0.157, 0.9161], ["Ti", 0.2349, 0.6232, 0.7817], ["Ti", 0.8563, 0.4847, 0.9407], ["O", 0.3123, 0.7647, 0.7493], ["O", 0.1524, 0.9632, 0.9158], ["O", 0.4391, 0.0241, 0.907], ["Ti", 0.3674, 0.4026, 0.7915], ["O", 0.3529, 0.8279, 0.6978], ["Ti", 0.0036, 0.3085, 0.9363], ["O", 0.3439, 0.1625, 0.9627], ["O", 0.827, 0.4115, 0.8095], ["O", 0.6889, 0.3605, 0.9629], ["O", 0.8596, 0.6899, 0.6489], ["Ti", 0.2423, 0.3619, 0.866], ["Ti", 0.5043, 0.8476, 0.6694], ["O", 0.2341, 0.2394, 0.765], ["O", 0.6852, 0.8574, 0.9634], ["O", 0.6701, 0.977, 0.9099], ["Ti", 0.4784, 0.3477, 0.6724], ["O", 0.8879, 0.3744, 0.9151], ["Ti", 0.0019, 0.6993, 0.8338], ["Ta", 0.883, 0.741, 0.7686], ["O", 0.1105, 0.4052, 0.7987], ["O", 0.8267, 0.2126, 0.6509], ["Ti", 0.1567, 0.1794, 0.6758], ["O", 0.0787, 0.5485, 0.7505], ["Ti", 0.6457, 0.3182, 0.7938], ["O", 0.1386, 0.0148, 0.7003], ["O", 0.3434, 0.3979, 0.8318], ["O", 0.0812, 0.8652, 0.8557], ["Ti", 0.9838, 0.8212, 0.9377], ["Ti", 0.9924, 0.4188, 0.8282], ["Ti", 0.0389, 0.9788, 0.8793], ["O", 0.8779, 0.8652, 0.9135], ["Ti", 0.0288, 0.3709, 0.6752], ["O", 0.8731, 0.9454, 0.8614], ["Ta", 0.007, 0.8243, 0.6756], ["O", 0.1617, 0.4909, 0.9202], ["O", 0.1685, 0.8457, 0.9642], ["O", 0.3646, 0.7826, 0.8053], ["O", 0.3299, 0.1882, 0.648], ["O", 0.1535, 0.3263, 0.6475], ["O", 0.8467, 0.5717, 0.7524], ["O", 0.4641, 0.9858, 0.9644], ["O", 0.5099, 0.9945, 0.6475], ["O", 0.5402, 0.4126, 0.7905], ["O", 0.9852, 0.9691, 0.9644], ["Ta", 0.5313, 0.9566, 0.8113], ["O", 0.259, 0.7469, 0.891], ["O", 0.4817, 0.5099, 0.9619], ["O", 0.1371, 0.4603, 0.862], ["O", 0.0216, 0.2047, 0.6931], ["O", 0.3321, 0.6569, 0.9644], ["O", 0.1558, 0.8429, 0.6482], ["O", 0.977, 0.06, 0.7429], ["O", 0.0993, 0.641, 0.8101], ["O", 0.6172, 0.8941, 0.7106], ["O", 0.7473, 0.7909, 0.7555], ["O", 0.468, 0.7058, 0.91], ["Ti", 0.0986, 0.5834, 0.8923], ["Ti", 0.8037, 0.9848, 0.9332], ["O", 0.5648, 0.9845, 0.767], ["O", 0.7021, 0.948, 0.8123], ["O", 0.3509, 0.0499, 0.7411], ["O", 0.5165, 0.9252, 0.8548], ["Ti", 0.6984, 0.2634, 0.6811], ["Ta", 0.3253, 0.0058, 0.9394], ["Ta", 0.4657, 0.961, 0.7317], ["O", 0.3227, 0.3005, 0.6969], ["O", 0.8506, 0.1629, 0.9634], ["O", 0.1712, 0.5119, 0.6974], ["O", 0.9823, 0.6548, 0.9178], ["Ti", 0.0376, 0.2097, 0.7709], ["O", 0.5079, 0.4982, 0.6486], ["O", 0.0141, 0.4976, 0.6482], ["O", 0.3624, 0.6919, 0.6485], ["Ti", 0.4796, 0.8802, 0.8927], ["O", 0.9076, 0.2605, 0.7585], ["O", 0.0224, 0.0034, 0.6491], ["O", 0.54, 0.1396, 0.8122], ["O", 0.853, 0.6619, 0.9644], ["O", 0.1457, 0.1639, 0.8672], ["O", 0.3446, 0.4133, 0.9007]]}, "structure_after_r2scan": {"lattice_angstrom": [[9.228, 5.328, 0.0], [-9.228, 5.328, 0.0], [0.0, 0.0, 44.784]], "sites_fractional": [["Si", 0.0023, 0.4988, 0.6118], ["Si", 0.1668, 0.8339, 0.6117], ["Si", 0.0028, 0.9993, 0.6124], ["Si", 0.1647, 0.3312, 0.6109], ["Si", 0.3377, 0.671, 0.6121], ["Si", 0.3341, 0.1682, 0.6107], ["Si", 0.5032, 0.4997, 0.6128], ["Si", 0.6665, 0.835, 0.613], ["Si", 0.5039, 0.002, 0.6115], ["Si", 0.6641, 0.3309, 0.6104], ["Si", 0.837, 0.668, 0.6116], ["Si", 0.8334, 0.1719, 0.6131], ["C", 0.1686, 0.6678, 0.5985], ["C", 0.3351, 0.0008, 0.5986], ["C", 0.1667, 0.166, 0.5975], ["C", 0.3347, 0.5005, 0.5993], ["C", 0.5024, 0.8355, 0.5972], ["C", 0.4999, 0.3341, 0.5968], ["C", 0.6686, 0.6684, 0.5991], ["C", 0.8353, 0.0027, 0.6001], ["C", 0.668, 0.1671, 0.5971], ["C", 0.834, 0.4993, 0.5984], ["C", 0.0012, 0.8344, 0.5971], ["C", 0.0003, 0.3329, 0.5972], ["Si", 0.167, 0.6668, 0.556], ["Si", 0.3337, 0.9999, 0.5559], ["Si", 0.1663, 0.1662, 0.5555], ["Si", 0.3336, 0.5001, 0.5563], ["Si", 0.5005, 0.8338, 0.5556], ["Si", 0.4998, 0.3336, 0.5553], ["Si", 0.6668, 0.667, 0.5563], ["Si", 0.8336, 0.0006, 0.5566], ["Si", 0.6671, 0.1664, 0.5555], ["Si", 0.8335, 0.4998, 0.5559], ["Si", 0.0001, 0.8336, 0.5555], ["Si", 0.9996, 0.3328, 0.5556], ["C", 0.1667, 0.5, 0.5418], ["C", 0.3333, 0.8333, 0.5418], ["C", 0.1667, 1.0, 0.5418], ["C", 0.3333, 0.3333, 0.5418], ["C", 0.5, 0.6667, 0.5418], ["C", 0.5, 0.1667, 0.5418], ["C", 0.6667, 0.5, 0.5418], ["C", 0.8333, 0.8333, 0.5418], ["C", 0.6667, 1.0, 0.5418], ["C", 0.8333, 0.3333, 0.5418], ["C", 0.0, 0.6667, 0.5418], ["C", 0.0, 0.1667, 0.5418], ["Si", 0.1667, 0.5, 0.4995], ["Si", 0.3333, 0.8333, 0.4995], ["Si", 0.1667, 1.0, 0.4995], ["Si", 0.3333, 0.3333, 0.4995], ["Si", 0.5, 0.6667, 0.4995], ["Si", 0.5, 0.1667, 0.4995], ["Si", 0.6667, 0.5, 0.4995], ["Si", 0.8333, 0.8333, 0.4995], ["Si", 0.6667, 1.0, 0.4995], ["Si", 0.8333, 0.3333, 0.4995], ["Si", 0.0, 0.6667, 0.4995], ["Si", 0.0, 0.1667, 0.4995], ["C", 0.1667, 0.6667, 0.4854], ["C", 0.3333, 0.0, 0.4854], ["C", 0.1667, 0.1667, 0.4854], ["C", 0.3333, 0.5, 0.4854], ["C", 0.5, 0.8333, 0.4854], ["C", 0.5, 0.3333, 0.4854], ["C", 0.6667, 0.6667, 0.4854], ["C", 0.8333, 0.0, 0.4854], ["C", 0.6667, 0.1667, 0.4854], ["C", 0.8333, 0.5, 0.4854], ["C", 0.0, 0.8333, 0.4854], ["C", 0.0, 0.3333, 0.4854], ["Si", 0.1667, 0.6667, 0.4432], ["Si", 0.3333, 0.0, 0.4432], ["Si", 0.1667, 0.1667, 0.4432], ["Si", 0.3333, 0.5, 0.4432], ["Si", 0.5, 0.8333, 0.4432], ["Si", 0.5, 0.3333, 0.4432], ["Si", 0.6667, 0.6667, 0.4432], ["Si", 0.8333, 0.0, 0.4432], ["Si", 0.6667, 0.1667, 0.4432], ["Si", 0.8333, 0.5, 0.4432], ["Si", 0.0, 0.8333, 0.4432], ["Si", 0.0, 0.3333, 0.4432], ["C", 1.0, 0.5, 0.4293], ["C", 0.1667, 0.8333, 0.4293], ["C", 0.0, 0.0, 0.4293], ["C", 0.1667, 0.3333, 0.4293], ["C", 0.3333, 0.6667, 0.4293], ["C", 0.3333, 0.1667, 0.4293], ["C", 0.5, 0.5, 0.4293], ["C", 0.6667, 0.8333, 0.4293], ["C", 0.5, 1.0, 0.4293], ["C", 0.6667, 0.3333, 0.4293], ["C", 0.8333, 0.6667, 0.4293], ["C", 0.8333, 0.1667, 0.4293], ["Si", 1.0, 0.5, 0.387], ["Si", 0.1667, 0.8333, 0.387], ["Si", 0.0, 0.0, 0.387], ["Si", 0.1667, 0.3333, 0.387], ["Si", 0.3333, 0.6667, 0.387], ["Si", 0.3333, 0.1667, 0.387], ["Si", 0.5, 0.5, 0.387], ["Si", 0.6667, 0.8333, 0.387], ["Si", 0.5, 1.0, 0.387], ["Si", 0.6667, 0.3333, 0.387], ["Si", 0.8333, 0.6667, 0.387], ["Si", 0.8333, 0.1667, 0.387], ["C", 0.1667, 0.6667, 0.373], ["C", 0.3333, 0.0, 0.373], ["C", 0.1667, 0.1667, 0.373], ["C", 0.3333, 0.5, 0.373], ["C", 0.5, 0.8333, 0.373], ["C", 0.5, 0.3333, 0.373], ["C", 0.6667, 0.6667, 0.373], ["C", 0.8333, 0.0, 0.373], ["C", 0.6667, 0.1667, 0.373], ["C", 0.8333, 0.5, 0.373], ["C", 0.0, 0.8333, 0.373], ["C", 0.0, 0.3333, 0.373], ["H", 0.1667, 0.6667, 0.3491], ["H", 0.3333, 0.0, 0.3491], ["H", 0.1667, 0.1667, 0.3491], ["H", 0.3333, 0.5, 0.3491], ["H", 0.5, 0.8333, 0.3491], ["H", 0.5, 0.3333, 0.3491], ["H", 0.6667, 0.6667, 0.3491], ["H", 0.8333, 0.0, 0.3491], ["H", 0.6667, 0.1667, 0.3491], ["H", 0.8333, 0.5, 0.3491], ["H", 0.0, 0.8333, 0.3491], ["H", 0.0, 0.3333, 0.3491], ["Si", 0.9981, 0.4956, 0.0026], ["Si", 0.1661, 0.8317, 0.0016], ["Si", 0.9975, 0.9939, 0.0003], ["Si", 0.1668, 0.333, 0.9998], ["Si", 0.3331, 0.6633, 0.0], ["Si", 0.3347, 0.1662, 0.9997], ["Si", 0.4964, 0.4994, 0.9984], ["Si", 0.6689, 0.835, 0.9993], ["Si", 0.4952, 0.9948, 0.0004], ["Si", 0.6677, 0.3347, 0.9991], ["Si", 0.8341, 0.6633, 0.0011], ["Si", 0.8341, 0.163, 0.0002], ["C", 0.1665, 0.6649, 0.0139], ["C", 0.332, 0.9994, 0.0149], ["C", 0.1663, 0.1645, 0.0127], ["C", 0.3324, 0.4976, 0.0145], ["C", 0.5001, 0.8313, 0.0137], ["C", 0.5001, 0.3339, 0.0127], ["C", 0.666, 0.665, 0.0126], ["C", 0.8341, 0.9987, 0.0146], ["C", 0.6655, 0.1647, 0.0124], ["C", 0.8323, 0.4975, 0.0152], ["C", 0.9995, 0.8302, 0.015], ["C", 0.9996, 0.3298, 0.0147], ["Si", 0.1668, 0.6665, 0.0564], ["Si", 0.3329, 0.0001, 0.0566], ["Si", 0.1667, 0.1663, 0.0557], ["Si", 0.3333, 0.4995, 0.0562], ["Si", 0.5002, 0.8329, 0.0559], ["Si", 0.5, 0.3337, 0.0556], ["Si", 0.6661, 0.6662, 0.0556], ["Si", 0.8334, 0.9998, 0.0563], ["Si", 0.6664, 0.1663, 0.0556], ["Si", 0.8327, 0.4994, 0.0567], ["Si", 0.9998, 0.8328, 0.0567], ["Si", 1.0, 0.3323, 0.0565], ["C", 0.1667, 0.5, 0.0702], ["C", 0.3333, 0.8333, 0.0702], ["C", 0.1667, 1.0, 0.0702], ["C", 0.3333, 0.3333, 0.0702], ["C", 0.5, 0.6667, 0.0702], ["C", 0.5, 0.1667, 0.0702], ["C", 0.6667, 0.5, 0.0702], ["C", 0.8333, 0.8333, 0.0702], ["C", 0.6667, 1.0, 0.0702], ["C", 0.8333, 0.3333, 0.0702], ["C", 0.0, 0.6667, 0.0702], ["C", 0.0, 0.1667, 0.0702], ["Si", 0.1667, 0.5, 0.1124], ["Si", 0.3333, 0.8333, 0.1124], ["Si", 0.1667, 1.0, 0.1124], ["Si", 0.3333, 0.3333, 0.1124], ["Si", 0.5, 0.6667, 0.1124], ["Si", 0.5, 0.1667, 0.1124], ["Si", 0.6667, 0.5, 0.1124], ["Si", 0.8333, 0.8333, 0.1124], ["Si", 0.6667, 1.0, 0.1124], ["Si", 0.8333, 0.3333, 0.1124], ["Si", 0.0, 0.6667, 0.1124], ["Si", 0.0, 0.1667, 0.1124], ["C", 0.1667, 0.6667, 0.1265], ["C", 0.3333, 0.0, 0.1265], ["C", 0.1667, 0.1667, 0.1265], ["C", 0.3333, 0.5, 0.1265], ["C", 0.5, 0.8333, 0.1265], ["C", 0.5, 0.3333, 0.1265], ["C", 0.6667, 0.6667, 0.1265], ["C", 0.8333, 0.0, 0.1265], ["C", 0.6667, 0.1667, 0.1265], ["C", 0.8333, 0.5, 0.1265], ["C", 0.0, 0.8333, 0.1265], ["C", 0.0, 0.3333, 0.1265], ["Si", 0.1667, 0.6667, 0.1687], ["Si", 0.3333, 0.0, 0.1687], ["Si", 0.1667, 0.1667, 0.1687], ["Si", 0.3333, 0.5, 0.1687], ["Si", 0.5, 0.8333, 0.1687], ["Si", 0.5, 0.3333, 0.1687], ["Si", 0.6667, 0.6667, 0.1687], ["Si", 0.8333, 0.0, 0.1687], ["Si", 0.6667, 0.1667, 0.1687], ["Si", 0.8333, 0.5, 0.1687], ["Si", 0.0, 0.8333, 0.1687], ["Si", 0.0, 0.3333, 0.1687], ["C", 1.0, 0.5, 0.1826], ["C", 0.1667, 0.8333, 0.1826], ["C", 0.0, 0.0, 0.1826], ["C", 0.1667, 0.3333, 0.1826], ["C", 0.3333, 0.6667, 0.1826], ["C", 0.3333, 0.1667, 0.1826], ["C", 0.5, 0.5, 0.1826], ["C", 0.6667, 0.8333, 0.1826], ["C", 0.5, 1.0, 0.1826], ["C", 0.6667, 0.3333, 0.1826], ["C", 0.8333, 0.6667, 0.1826], ["C", 0.8333, 0.1667, 0.1826], ["Si", 1.0, 0.5, 0.2249], ["Si", 0.1667, 0.8333, 0.2249], ["Si", 0.0, 0.0, 0.2249], ["Si", 0.1667, 0.3333, 0.2249], ["Si", 0.3333, 0.6667, 0.2249], ["Si", 0.3333, 0.1667, 0.2249], ["Si", 0.5, 0.5, 0.2249], ["Si", 0.6667, 0.8333, 0.2249], ["Si", 0.5, 1.0, 0.2249], ["Si", 0.6667, 0.3333, 0.2249], ["Si", 0.8333, 0.6667, 0.2249], ["Si", 0.8333, 0.1667, 0.2249], ["C", 0.1667, 0.6667, 0.239], ["C", 0.3333, 0.0, 0.239], ["C", 0.1667, 0.1667, 0.239], ["C", 0.3333, 0.5, 0.239], ["C", 0.5, 0.8333, 0.239], ["C", 0.5, 0.3333, 0.239], ["C", 0.6667, 0.6667, 0.239], ["C", 0.8333, 0.0, 0.239], ["C", 0.6667, 0.1667, 0.239], ["C", 0.8333, 0.5, 0.239], ["C", 0.0, 0.8333, 0.239], ["C", 0.0, 0.3333, 0.239], ["H", 0.1667, 0.6667, 0.2629], ["H", 0.3333, 0.0, 0.2629], ["H", 0.1667, 0.1667, 0.2629], ["H", 0.3333, 0.5, 0.2629], ["H", 0.5, 0.8333, 0.2629], ["H", 0.5, 0.3333, 0.2629], ["H", 0.6667, 0.6667, 0.2629], ["H", 0.8333, 0.0, 0.2629], ["H", 0.6667, 0.1667, 0.2629], ["H", 0.8333, 0.5, 0.2629], ["H", 0.0, 0.8333, 0.2629], ["H", 0.0, 0.3333, 0.2629], ["O", 0.5719, 0.2693, 0.698], ["O", 0.8637, 0.1859, 0.843], ["Ti", 0.8661, 0.3691, 0.7427], ["Ti", 0.2057, 0.0313, 0.7389], ["O", 0.6052, 0.0374, 0.7014], ["Ti", 0.8601, 0.0224, 0.8314], ["O", 0.166, 0.3415, 0.9631], ["O", 0.9858, 0.0725, 0.8], ["O", 0.3114, 0.4905, 0.774], ["O", 0.8361, 0.795, 0.6974], ["O", 0.6847, 0.2433, 0.7576], ["O", 0.8542, 0.7039, 0.8125], ["O", 0.0368, 0.698, 0.7023], ["O", 0.6408, 0.3127, 0.6466], ["Ti", 0.7359, 0.8217, 0.7251], ["O", 0.9844, 0.4763, 0.966], ["O", 0.6511, 0.8387, 0.6495], ["O", 0.0658, 0.8706, 0.7573], ["O", 0.8523, 0.3284, 0.7011], ["O", 0.9671, 0.5502, 0.858], ["Ti", 0.1758, 0.6514, 0.7147], ["Ta", 0.3565, 0.5331, 0.9338], ["O", 0.9716, 0.1541, 0.9163], ["Ti", 0.2039, 0.5867, 0.7822], ["Ti", 0.8504, 0.4806, 0.9409], ["O", 0.3065, 0.7357, 0.7484], ["O", 0.1516, 0.9564, 0.9158], ["O", 0.4338, 0.0111, 0.907], ["Ti", 0.3345, 0.3503, 0.7895], ["O", 0.338, 0.8158, 0.6968], ["Ti", 0.0, 0.3052, 0.9367], ["O", 0.3433, 0.16, 0.9624], ["O", 0.7839, 0.368, 0.8154], ["O", 0.6849, 0.357, 0.9628], ["O", 0.8591, 0.68, 0.6479], ["Ti", 0.2273, 0.3449, 0.8661], ["Ti", 0.5025, 0.8404, 0.6708], ["O", 0.2039, 0.1845, 0.76], ["O", 0.6843, 0.8533, 0.9633], ["O", 0.6691, 0.9674, 0.9094], ["Ti", 0.4756, 0.3261, 0.6719], ["O", 0.8839, 0.3717, 0.9151], ["Ti", 0.0049, 0.7051, 0.8331], ["Ta", 0.8942, 0.7012, 0.772], ["O", 0.0782, 0.4308, 0.8063], ["O", 0.8298, 0.1956, 0.6498], ["Ti", 0.1536, 0.171, 0.6768], ["O", 0.0675, 0.5311, 0.7486], ["Ti", 0.6229, 0.2716, 0.7932], ["O", 0.1349, 0.9995, 0.7002], ["O", 0.3113, 0.3645, 0.8291], ["O", 0.0996, 0.8696, 0.8554], ["Ti", 0.9838, 0.8186, 0.9383], ["Ti", 0.9477, 0.3794, 0.835], ["Ti", 0.0376, 0.9652, 0.8794], ["O", 0.8778, 0.862, 0.9137], ["Ti", 0.0163, 0.3544, 0.6746], ["O", 0.8703, 0.9085, 0.8595], ["Ta", 0.0022, 0.8113, 0.6752], ["O", 0.158, 0.4888, 0.9214], ["O", 0.1676, 0.8419, 0.9641], ["O", 0.3512, 0.7319, 0.8061], ["O", 0.331, 0.1787, 0.6476], ["O", 0.1439, 0.3103, 0.6477], ["O", 0.8319, 0.5207, 0.7573], ["O", 0.4652, 0.9826, 0.9644], ["O", 0.5207, 0.0068, 0.6484], ["O", 0.5038, 0.3518, 0.787], ["O", 0.9835, 0.9667, 0.9642], ["Ta", 0.5171, 0.909, 0.8118], ["O", 0.2537, 0.7327, 0.8903], ["O", 0.4788, 0.5018, 0.9619], ["O", 0.1078, 0.4235, 0.8661], ["O", 0.0312, 0.2031, 0.6966], ["O", 0.3318, 0.6534, 0.9641], ["O", 0.1542, 0.8354, 0.6481], ["O", 0.8744, 0.9945, 0.7395], ["O", 0.0831, 0.6811, 0.8006], ["O", 0.5592, 0.7942, 0.7113], ["O", 0.7371, 0.7141, 0.7569], ["O", 0.4638, 0.6928, 0.9105], ["Ti", 0.0901, 0.5753, 0.8932], ["Ti", 0.8037, 0.9812, 0.9336], ["O", 0.565, 0.9315, 0.7677], ["O", 0.6891, 0.9022, 0.8142], ["O", 0.3712, 0.0274, 0.7413], ["O", 0.5049, 0.8941, 0.8553], ["Ti", 0.675, 0.202, 0.6781], ["Ta", 0.326, 0.0018, 0.94], ["Ta", 0.4669, 0.9173, 0.7329], ["O", 0.3248, 0.2916, 0.6962], ["O", 0.8485, 0.1595, 0.9634], ["O", 0.1626, 0.4989, 0.6954], ["O", 0.9781, 0.6502, 0.9173], ["Ti", 0.9991, 0.1375, 0.7625], ["O", 0.511, 0.4861, 0.6492], ["O", 0.0084, 0.4847, 0.6478], ["O", 0.3605, 0.6941, 0.6483], ["Ti", 0.4757, 0.8661, 0.8939], ["O", 0.9393, 0.2629, 0.7595], ["O", 0.0196, 0.9959, 0.6495], ["O", 0.5184, 0.0878, 0.8094], ["O", 0.8524, 0.6586, 0.9644], ["O", 0.1262, 0.1488, 0.8665], ["O", 0.3326, 0.401, 0.9005]]}, "definitions": "The barrier for holes is the channel's valence edge less the insulator's, and that for electrons is the insulator's conduction edge less the channel's. By our own rule, the glass's valence edge passes over one filled level for every 20 anions, which in oxides usually puts it 0.2 to 0.7 eV under the highest, and with nitrogen can put it further. Its conduction edge passes over up to as many empty levels that are spread over fewer than ten atoms.", "run_times": ["r²SCAN and HSE06 on the channel's crystal (8 atoms): 8 s on 16 vCPUs (Intel Xeon).", "melt, quench and vibrations of the glass with PET-MAD, 6 runs (93 atoms): 1,829 to 2,070 s each on 4 vCPUs (AMD EPYC).", "r²SCAN relaxation of the glass in the DFT code, 6 runs (93 atoms): 192 to 493 s each on 16 vCPUs (AMD EPYC, Intel Xeon).", "levels of the glass in the DFT code, once with HSE06 and twice with dielectric-dependent PBE0, 6 runs (93 atoms): 245 to 669 s each on 16 vCPUs (AMD EPYC, Intel Xeon).", "melt and quench of the insulator on the channel with PET-MAD, 10 runs (273 atoms): 1,350 to 2,821 s each on 16 vCPUs (AMD EPYC).", "r²SCAN relaxation of the stack in the DFT code, 10 runs (369 atoms): 240 to 764 s each on 16 vCPUs (Intel Xeon)."]}